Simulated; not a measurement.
{"formula": "BaSrLa2Se4", "space_group": "P2/m", "property": "optical response and colour of a metal", "method": {"name": "r²SCAN+rVV10", "program": "dft", "known_error": "In our tests on 21 metals, its reflectance near 633 nm missed the measured one by 4 percentage points in the median, but by 19 to 28 in copper, TiN and AuAl₂, and in an earlier test by 38 in VN."}, "notes": ["The spectrum is that of independent particles, without local fields or spin–orbit coupling. The free electrons' damping isn't calculated, but taken as 0.1 eV. The transitions between bands are smeared by 0.1 eV, and their lifetimes, which would smooth peaks and dips, are left out.", "A reflectance is a flat surface's at normal incidence, and the colour is that of its mirror reflection in daylight. They and ε are means over polarisations. The film is free-standing and has that mean ε, and the sunlight is AM1.5G. The sphere is far smaller than the wavelength, and a value for a range is a mean over photon energy. The dip is the lowest clear local minimum from 390 to 750 nm, and its place is only rough.", "r²SCAN+rVV10 misplaces the f levels of La, so the transitions from or to them are unreliable.", "The lowest plasmon is taken as the first energy at which ε₁ rises through zero with an ε₂ under 2, or under 5 if that zero is sharp. The strongest peak of energy loss can lie far higher."], "structure": {"cell": {"a": 7.596, "b": 4.374, "c": 7.709, "beta": 109.11}, "sites": [["Ba", "1a", 0, 0, 0], ["Sr", "1e", 0.5, 0.5, 0], ["La", "1f", 0, 0.5, 0.5], ["La", "1g", 0.5, 0, 0.5], ["Se", "2m", 0.2535, 0, 0.7405], ["Se", "2n", 0.2621, 0.5, 0.2652]], "relaxed_in": "r²SCAN+rVV10", "starting_structure": "a calculated one from the Alexandria database"}, "values": {"unscreened_plasma_energy_of_free_electrons_eV": 3.74, "least_unscreened_plasma_energy_over_polarisations_eV": 3.53, "polarisation_of_plasmon_and_onset": "none, as they are those of the mean ε", "lowest_plasmon_eV": 1.57, "interband_onset_eV": null, "width_of_clear_window_above_plasmon_eV": 0.0, "reflectance_percent": {"450 nm": 10, "550 nm": 9, "633 nm": 14, "650 nm": 15}, "permittivity_at_633_nm": {"ε1": 1.1, "ε2": 1.9}, "dip_in_reflectance": {"wavelength_nm": 510, "reflectance_percent": 7}, "interband_ε2": {"0.5 eV": 7.7, "0.75 eV": 3.9, "1 eV": 1.4, "1.25 eV": 1.0, "1.5 eV": 1.2, "2 eV": 1.7, "3 eV": 0.52, "5 eV": 6.7}, "colour_CIELAB": {"L*": 37, "a*": 12, "b*": -1, "C*": 12}, "sunlight_absorbed_by_an_opaque_piece_percent": 62, "daylight_through_a_10_nm_film_percent": 84, "width_of_hyperbolic_range_eV": 0.0, "absorption_of_a_small_sphere_in_water_um2_per_um3": {"400 to 700 nm": 9.3, "700 to 1350 nm": 29}, "mean_interband_ε2_from_800_to_2500_nm": 2.6}, "ground_state": {"method": "r²SCAN+rVV10", "program": "dft", "energy_above_hull_meV_per_atom": 46, "magnetic_order": "none"}, "notes_on_the_results": {"notes": ["The free electrons' plasma energy is 3.74 eV (3.9 along b, 3.8 along a and 3.5 perpendicular to the ab plane). With the transitions between bands, the lowest plasmon lies at 1.57 eV, where the mean ε₁ rises through zero and ε₂, with the free electrons' part, is 1.8.", "Up to 8 eV, the mean ε₂ of the transitions between bands has local peaks of 2.3 at 1.8 eV and 8.3 at 6.7 eV. It is already over 1 at 0.3 eV, the lowest energy that is looked at, so no onset is given. But it falls under 1 higher up. Counting only energies below 5 eV, it stays there longest from 2.51 eV, and that stretch ends at 3.38 eV. It is over 1 at the plasmon, so no clear window, in which it would stay under 1, opens there.", "At 633 nm, by axis, ε is 0.42 + 2.6i along a, 0.52 + 2.4i along b and 2.5 + 0.81i perpendicular to the ab plane. Depending on the polarisation, the reflectance runs from 6 to 19%, a contrast of 13 points.", "Between 0.5 and 5 eV, a small sphere of it in water absorbs with its most prominent peak at 1.30 eV, where its cross-section for each volume is 81 μm² per μm³ and ε is −3.2 + 1.5i for the polarisation that absorbs most. The sphere's plasmon needs ε₁ near −3.5 and a small ε₂.", "From 6.86 eV to 7.23 eV, ε₁ is negative for one polarisation and positive for another, and that is the widest of several such stretches. But to count as hyperbolic it has to be larger in size than ε₂ in both, and no such range is 0.05 eV wide. Within that stretch it comes nearest at 6.96 eV, where ε is −0.61 + 7.8i at 15° from a and 0.58 + 7.4i at 34° from c."]}, "run_times": {"this_property": ["r²SCAN+rVV10 single point with independent-particle optics (8 atoms, 250 k-points, 154 bands, k·p interpolation between the k-points): 92 s on 16 vCPUs (AMD EPYC)."]}}